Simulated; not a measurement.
{"formula": "Li2Pb3Se4", "space_group": "C2/m", "property": "relaxed structure and formation energy", "method": {"name": "r²SCAN+rVV10", "program": "dft"}, "notes": ["A learned potential took the relaxation's first steps, and DFT finished it. No distortion of lower symmetry was looked for, except any that an order of spins or orbitals brings, so the crystal may be unstable against one.", "The values with spin–orbit coupling rest on a further run, with no atom moved. All the others leave it out. In our tests on four compounds of Pb, formation energies lay 0.12 eV per atom below measured enthalpies on average without the coupling, and 0.03 below with it.", "The hull is built from a list of measured and predicted phases of these elements, in the same method. Most of those were relaxed by a learned potential and then loosely by DFT, which in a few left the potential's cell as it was.", "Without spin–orbit coupling, which lowers free atoms of Tl, Pb, Bi and Po, the cohesive energy is too high.", "A label such as Pb1 counts that element's sites, in the structure's order.", "The formation energy is relative to bcc Li, fcc Pb and trigonal Se.", "Our list of phases has no other structure of this formula, so none was compared.", "Without spin–orbit coupling, the gap in r²SCAN+rVV10 of a compound of Pb, Bi or Po can be far wider than the real one, as it is in PbTe and Bi₂Te₃.", "With spin–orbit coupling a gap in r²SCAN+rVV10 is usually too narrow, so it needn't be nearer the real one than the gap without."], "values": {"formation_energy_eV_per_atom": -0.868, "energy_above_hull_meV_per_atom": 51, "cohesive_energy_eV_per_atom": 3.46, "band_gap_eV": 1.31, "gap_is_direct": false, "least_direct_gap_eV": 1.36, "density_g_per_cm3": 7.02, "volume_Å3_per_atom": 25.02, "magnetic_order": "none", "formation_energy_with_spin_orbit_eV_per_atom": -0.797, "band_gap_with_spin_orbit_eV": 0.9, "least_direct_gap_with_spin_orbit_eV": 0.94, "dimensions_of_bonding": 3, "is_polar": false, "nearest_neighbours_Å": {"Li–Se": 2.57, "Pb–Se": 2.89}, "neighbours": {"Li": "4 Se (1 at 2.57 and 3 at 2.60 Å), 2 Li at 2.95 Å and 2 Pb at 3.54 Å [LiSe₄ tetrahedron, angles 102 to 112°]", "Pb1": "6 Se (4 at 3.04 and 2 at 3.05 Å) and 4 Li at 3.54 Å [PbSe₆ octahedron]", "Pb2": "5 Se (1 at 2.89, 2 at 3.06 and 2 at 3.12 Å), 1 Pb at 3.66 Å and 1 Li at 3.66 Å", "Se1": "3 Li (1 at 2.57 and 2 at 2.60 Å) and 3 Pb (1 at 3.05 and 2 at 3.12 Å)", "Se2": "1 Li at 2.60 Å and 5 Pb (1 at 2.89, 2 at 3.04 and 2 at 3.06 Å)"}, "lowest_mixture_of_other_formulas": [{"formula": "PbSe", "space_group": "Fm-3m", "share_of_atoms": 0.667, "formation_energy_eV_per_atom": -0.669, "structure_is_from": "the Materials Project"}, {"formula": "Li2Se", "space_group": "Fm-3m", "share_of_atoms": 0.333, "formation_energy_eV_per_atom": -1.42, "structure_is_from": "the Materials Project"}], "energy_above_that_mixture_meV_per_atom": 51}, "structure": {"cell": {"a": 13.894, "b": 4.272, "c": 9.557, "beta": 127.44}, "sites": [["Li", "4i", 0.3134, 0, 0.6334], ["Pb", "2a", 0, 0, 0], ["Pb", "4i", 0.3852, 0, 0.2603], ["Se", "4i", 0.0854, 0, 0.3787], ["Se", "4i", 0.3138, 0, 0.9058]], "relaxed_in": "r²SCAN+rVV10", "before_relaxation": {"source": "a calculated one from the Alexandria database", "space_group": "C2/m", "cell": {"a": 14.102, "b": 4.319, "c": 9.811, "beta": 128}, "sites": [["Li", "4i", 0.3125, 0, 0.6352], ["Pb", "2a", 0, 0, 0], ["Pb", "4i", 0.3879, 0, 0.2544], ["Se", "4i", 0.0855, 0, 0.3743], ["Se", "4i", 0.3125, 0, 0.903]]}}, "notes_on_the_results": {"notes": ["Through its 4 Se, Li shares edges with 2 Li and 3 Pb, and corners with 2 Li (Li–Se–Li 111°) and 8 Pb. Through its 6 Se, Pb1 shares edges with 4 Li and 8 Pb, and corners with 2 Li and 4 Pb (Pb–Se–Pb 169°). Through its 5 Se, Pb2 shares edges with 1 Li and 7 Pb, and corners with 7 Li and 2 Pb (Pb–Se–Pb 169°).", "No moments survive from a start with parallel spins.", "The band gap is indirect, from a point near k = (0, 0.28, 0.5) to a point near k = (0.94, 0, −0.58). The least direct gap lies at a point near k = (0.95, 0, −0.56). Here k is in the reciprocal axes of the conventional cell."], "on_the_method": {"known_error": "On compounds with a large volume per atom in our tests, it missed measured formation enthalpies by 0.06 eV per atom and volumes by 1.7% on average. Its competing phases and elements may have used any of our builds. Put on one zero, their energies agreed within 0.13 meV per atom in nine of ten, but about one magnetic run in fifty ended in another state."}}, "run_times": {"relaxation_and_ground_state": ["The learned potential PET-MAD, first guess at the structure, which DFT may not use (9 atoms): 23 s on 4 vCPUs (Intel Xeon).", "r²SCAN+rVV10 single point, 2 runs (9 atoms): 8 s (30 k-points) and 19 s (48 k-points, spin-polarised) on 4 vCPUs (Intel Xeon).", "r²SCAN+rVV10 single point (9 atoms, 200 k-points): 4 s on 16 vCPUs (AMD EPYC).", "r²SCAN+rVV10 relaxation (9 atoms, 48 k-points, 8 steps): 10 s on 16 vCPUs (Intel Xeon).", "r²SCAN+rVV10 single point with band energies (9 atoms, 48 k-points, bands at 88 k-points): 6 s on 16 vCPUs (Intel Xeon).", "r²SCAN+rVV10 single point with band energies, 3 runs (9 atoms, 48 k-points): from 14 s (bands at 27 k-points) to 24 s (bands at 51 k-points) on 4 vCPUs (Intel Xeon), summing to 54 s.", "r²SCAN+rVV10+SOC single point with band energies, 2 runs (9 atoms, 30 k-points): 10 s (bands at 11 k-points) and 10 s (with a search for the band edges over many further k-points) on 16 vCPUs (Intel Xeon).", "Together these used 18 vCPU-minutes."]}}